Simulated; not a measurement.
{"formula": "Ca4SiAs", "space_group": "P4/mmm", "property": "plasma frequency and Fermi velocity", "method": {"name": "r²SCAN", "program": "The DFT code and BoltzTraP2 26.3.1", "known_error": "In our tests on 28 metals, its plasma frequencies missed the measured ones by 13% in the median and were mostly too high, most of all in the magnets Fe and FeSn, at 1.7 and 2.6 times the measured."}, "notes": ["BoltzTraP2 interpolated the bands from 126 irreducible k-points. The sums over the Fermi surface are at 300 K, without spin–orbit coupling. The plasma frequency is Drude's, unscreened. All electrons are taken to have one mean free path λ, which isn't calculated. Correlations that make electrons heavier are left out."], "structure": {"cell": {"a": 4.995, "c": 7.048}, "sites": [["Ca", "4i", 0, 0.5, 0.2468], ["Si", "1a", 0, 0, 0], ["As", "1d", 0.5, 0.5, 0.5]], "relaxed_in": "r²SCAN", "starting_structure": "a calculated one from the Alexandria database"}, "values": {"plasma_frequency_eV": 2.62, "rms_fermi_velocity_1e5_m_per_s": 4.25, "resistivity_times_mean_free_path_1e-16_ohm_m2": 31.0, "lowest_plasma_frequency_eV": 2.54, "highest_plasma_frequency_eV": 2.78, "resistivity_times_mean_free_path_along_best_axis_1e-16_ohm_m2": 26.8, "resistivity_times_mean_free_path_along_worst_axis_1e-16_ohm_m2": 33.5}, "ground_state": {"method": "r²SCAN", "program": "dft", "energy_above_hull_meV_per_atom": 15, "magnetic_order": "none"}, "notes_on_the_results": {"notes": ["The plasma frequency is 2.54 eV in the ab plane and 2.78 along c, with a root mean square of 2.62. On their own k-mesh, these sums have 0.43 states per eV and atom at the Fermi level.", "The resistivity times λ is 33.5 × 10⁻¹⁶ Ω m² in the ab plane and 26.8 along c, with a harmonic mean of 31.0."]}, "run_times": {"this_property": ["r²SCAN single point with band energies, 2 runs (6 atoms, 256 k-points): 17 s (bands at 54 k-points) and 17 s (bands at 126 k-points) on 4 vCPUs (AMD EPYC).", "r²SCAN single point with band energies (6 atoms, 256 k-points, bands at 320 k-points): 8 s on 16 vCPUs (AMD EPYC).", "BoltzTraP2, band interpolation and Boltzmann transport, 2 runs (6 atoms, 2 bands): 3 s (54 irreducible k-points) and 3 s (126 irreducible k-points) on 4 vCPUs (AMD EPYC).", "Together these used 4.8 vCPU-minutes."]}}